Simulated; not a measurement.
{"formula": "TiRu4Si3", "space_group": "Pmmm", "property": "plasma frequency and Fermi velocity", "method": {"name": "r²SCAN", "program": "The DFT code and BoltzTraP2 26.3.1", "known_error": "In our tests on 28 metals, its plasma frequencies missed the measured ones by 13% in the median and were mostly too high, most of all in the magnets Fe and FeSn, at 1.7 and 2.6 times the measured."}, "notes": ["BoltzTraP2 interpolated the bands from 2208 irreducible k-points. The sums over the Fermi surface are at 300 K, without spin–orbit coupling. The plasma frequency is Drude's, unscreened. All electrons are taken to have one mean free path λ, which isn't calculated. Correlations that make electrons heavier are left out."], "values": {"plasma_frequency_eV": 2.41, "rms_fermi_velocity_1e5_m_per_s": 4.38, "resistivity_times_mean_free_path_1e-16_ohm_m2": 41.4, "lowest_plasma_frequency_eV": 1.65, "highest_plasma_frequency_eV": 3.09, "resistivity_times_mean_free_path_along_best_axis_1e-16_ohm_m2": 28.5, "resistivity_times_mean_free_path_along_worst_axis_1e-16_ohm_m2": 71.3}, "structure": {"cell": {"a": 2.969, "b": 4.16, "c": 8.294}, "sites": [["Ti", "1a", 0, 0, 0], ["Ru", "1f", 0.5, 0.5, 0], ["Ru", "1h", 0.5, 0.5, 0.5], ["Ru", "2s", 0.5, 0, 0.2577], ["Si", "1c", 0, 0, 0.5], ["Si", "2r", 0, 0.5, 0.2493]], "relaxed_in": "r²SCAN", "starting_structure": "a calculated one from the Alexandria database"}, "ground_state": {"method": "r²SCAN", "program": "dft", "energy_above_hull_meV_per_atom": 62, "magnetic_order": "none"}, "notes_on_the_results": {"notes": ["The plasma frequency is 3.09 eV along a, 2.27 along b and 1.65 along c, with a root mean square of 2.41. On their own k-mesh, these sums have 0.15 states per eV and atom at the Fermi level.", "The resistivity times λ is 28.5 × 10⁻¹⁶ Ω m² along a, 42.8 along b and 71.3 along c, with a harmonic mean of 41.4."]}, "run_times": {"this_property": ["r²SCAN single point with band energies (8 atoms, 420 k-points, bands at 138 k-points): 15 s on 4 vCPUs (AMD EPYC).", "r²SCAN single point with band energies, 7 runs (8 atoms, 420 k-points): from 7 s (bands at 350 k-points) to 13 s (bands at 1,104 k-points) on 16 vCPUs (AMD EPYC), summing to 72 s.", "BoltzTraP2, band interpolation and Boltzmann transport, 4 runs (8 atoms, 5 bands): from 5 s (138 irreducible k-points) to 28 s (2,208 irreducible k-points) on 4 vCPUs (AMD EPYC), summing to 47 s.", "Together these used 23 vCPU-minutes."]}}